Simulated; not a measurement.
{"conductor": "Cu (fcc)", "grain_boundary": "asymmetric 52.2° boundary (3 -4 0)/(2 -11 10) (Σ75)", "guest": "C", "series": ["One C atom in each repeat of the asymmetric 52.2° boundary (3 -4 0)/(2 -11 10) (Σ75) of Cu (fcc)"], "method_of_the_energies": "Plane-wave PAW DFT in our DFT code, at 0 K, without vibrations or spin–orbit coupling. The periodic cell has 251 atoms, and two boundaries about 15 Å apart, which an inversion makes alike. r²SCAN relaxed its atoms (to 0.015 eV/Å, on a coarser mesh, and without the program's test for saddles) and its third vector. The energies are single points on a mesh of 20 k-points in the whole zone, in a single layer along the normal, with a Gaussian smearing of 0.15 eV extrapolated to none, and with the search for lower electronic states on. Those in PBEsol and RPBE are on r²SCAN's structures, scaled evenly to each method's own bulk volume. The plane waves fade out smoothly around 540 eV in r²SCAN, 510 eV in PBEsol and 510 eV in RPBE. The segregation energy is the cost of moving the guest to the boundary from the perfect crystal, so a negative one favours the boundary. In the perfect crystal the guest has the lowest of 2 forms that r²SCAN relaxed, in holes that a learned potential proposed or in an atom's place. That cell is fixed, and has 144 sites and 78 k-points. Any of the host's atoms that are gained or lost count at the bulk's energy. The clean boundary has the same cutoffs and k-points.", "method_of_the_resistance": "Landauer transmission at zero bias between two semi-infinite perfect crystals, from plane-wave PAW DFT in our DFT code, in r²SCAN, PBEsol and LAK (the meta-GGA of Lebeda, Aschebrock and Kümmel), all on one structure. The junction's potential comes from a slab of 379 atoms, with about 15 Å or more of each crystal, k-points that span 38 Å or more, a Gaussian smearing of 0.1 eV and no search for lower electronic states. Each crystal's potential comes from a bulk run of its own. The plane waves fade out smoothly around 540 eV in r²SCAN, 510 eV in PBEsol and 570 eV in LAK. The conductance per area, G, is averaged over the electrons' energies at 300 K, with the atoms at rest, and is summed over 62 inequivalent k-points in r²SCAN, on a fixed mesh of 12×10. With G₁ and G₂ the perfect crystals' ballistic conductances, the specific resistance is 1/G − (1/G₁ + 1/G₂)/2, a formula that takes the arriving electrons' directions to be randomised. 1 fΩ m² is 10⁻¹⁵ Ω m². The junction is one boundary of the periodic cell, cut midway to the next on each side, and not relaxed again. The program's second, refined self-consistent run was left out.", "structure_found_by": "The clean boundary is the lowest that r²SCAN relaxed after a search on learned potentials. The learned potential PET-MAD relaxed one C atom in each of 176 of the boundary's holes, which gave 70 unlike sites that lie within 4 Å of its plane and beside a disturbed atom. This series takes that potential's three lowest, and others spread evenly over its ranks. This one was number 64 from the lowest, and r²SCAN relaxed it, with no annealing. The guests repeat with the cell.", "tests": "For three lone O and C atoms at such boundaries in Ru and Cu, finer meshes at the boundary changed the segregation energy by at most 0.025 eV (2.5%). A finer sum over k-points, with 15 Å of each crystal in place of 11, changed the added resistance by at most 3% of itself. Thicker grains weren't tested with a guest. Without one, grains about 1.7 times as thick changed the resistance by 7% in MoSi2, by 4% in Cu and by under 2% in seven other conductors. On 15 ordered grain boundaries in 11 conductors, 25 Å of each crystal in the slab changed the resistance by at most 0.5%. As a second code, SIESTA with TBtrans repeated 21 of our smaller general boundaries and faults in PBEsol, on the same structures and by the same formula. Of those, 9 had guests, and all were drawn at random. Our DFT code's whole resistance differed from SIESTA's by a median 0.9%, and by at most 19%.", "lab_check": "We found no usable measurement of what a known amount of an impurity adds to a boundary's resistance. On elemental metals' clean boundaries this method missed its lab check, as in earlier studies, since real polycrystals resisted up to several times as much. These energies haven't been compared with measurements.", "geometry": {"chosen": "At random, from the boundaries with unlike planes on the two sides that fit a small periodic cell, are turned by over 15° and lie over 10° from a symmetric one, leaving out those near Σ3 to Σ11. It stands for a general boundary, but isn't a draw from a real film's.", "lower grain": {"plane": "(3 -4 0)", "along_x": "[4 3 1]"}, "upper grain": {"plane": "(2 -11 10)", "along_x": "[5 0 -1]"}, "disorientation_deg": 52.2, "that_smallest_equivalent_rotation's_axis_from_the_boundary's_normal_deg": 90, "sigma": 75, "largest_strain_of_either_grain_in_the_plane_percent": 0.0, "r²SCAN_lattice_constants_A": [3.576, 3.576, 3.576]}, "doubts": ["Some of these results are doubtful; see the notes after them."], "guests_per_nm2": 1.04, "segregation_energy_eV": {"r²SCAN": -0.27, "PBEsol": -0.28, "RPBE": -0.12}, "resistance": {"r²SCAN": {"specific_resistance_fOhm_m2": 0.263, "conductance_per_fOhm_m2": 0.8937, "perfect_crystal's_ballistic_conductance_per_fOhm_m2": 1.17, "percent_of_channels_reflected": 23.5, "percent_that_must_reflect_for_want_of_a_channel_at_the_same_wavevector_of_this_cell": 3.0, "change_in_the_resistance_on_every_other_k_point_percent": -1.3}, "PBEsol": {"specific_resistance_fOhm_m2": 0.259, "conductance_per_fOhm_m2": 0.8971, "perfect_crystal's_ballistic_conductance_per_fOhm_m2": 1.17, "percent_of_channels_reflected": 23.3, "percent_that_must_reflect_for_want_of_a_channel_at_the_same_wavevector_of_this_cell": 3.0, "change_in_the_resistance_on_every_other_k_point_percent": -1.2}, "LAK": {"specific_resistance_fOhm_m2": 0.272, "conductance_per_fOhm_m2": 0.8852, "perfect_crystal's_ballistic_conductance_per_fOhm_m2": 1.17, "percent_of_channels_reflected": 24.1, "percent_that_must_reflect_for_want_of_a_channel_at_the_same_wavevector_of_this_cell": 3.0, "change_in_the_resistance_on_every_other_k_point_percent": -1.3}}, "its_range_across_methods_as_percent_of_their_mean": 4.9, "resistivity_that_one_such_boundary_across_a_line_every_10_nm_would_add_uOhm_cm": {"r²SCAN": 2.63, "PBEsol": 2.59, "LAK": 2.72}, "the_clean_boundary": {"r²SCAN_energy_J_m2": 0.93, "specific_resistance_fOhm_m2": {"r²SCAN": 0.196, "PBEsol": 0.195, "LAK": 0.202}}, "added_resistance": {"fOhm_m2": {"r²SCAN": 0.067, "PBEsol": 0.064, "LAK": 0.07}, "as_percent_of_the_clean": {"r²SCAN": 34.2, "PBEsol": 32.8, "LAK": 34.9}, "agreement": "Every method has the resistance rise.", "fOhm_m2_on_every_other_k_point": {"r²SCAN": 0.061, "PBEsol": 0.058, "LAK": 0.065}}, "the_boundary": {"about": "In r²SCAN, against the perfect crystal with as many atoms. An atom is disturbed if its dozen or so nearest neighbours lie, as a root mean square, over 0.25 Å from their places on either side. Those counts, the distances and the holes are of the host's atoms alone. A guest's neighbours reach to 1.25 times its shortest bond to another element, allowing for the atoms' sizes.", "guests": [{"height_over_the_boundary's_plane_A": 0.5, "neighbours_A": [["Cu", 1.93], ["Cu", 1.94], ["Cu", 1.94], ["Cu", 1.95], ["Cu", 1.98], ["Cu", 2.1]], "Voronoi_volume_A3": 8.0, "Bader_charge_e": -0.97}], "the_guest_in_the_bulk": {"sort": "an added atom", "neighbours_A": [["Cu", 1.9], ["Cu", 1.91], ["Cu", 1.91], ["Cu", 1.91], ["Cu", 1.91], ["Cu", 1.91]], "Voronoi_volume_A3": 6.9, "Bader_charge_e": -1.01}, "farthest_that_a_host_atom_moved_A": 0.94, "with_the_guests": {"repeat's_area_A2": 95.9, "excess_volume_A3_per_A2": 0.26, "disturbed_atoms_per_nm2": 37.5, "thickness_of_their_layer_A": 5.4, "change_in_pairs_within_3.05_A_per_nm2": {"Cu–Cu": -12.5}, "shortest_distances_A": {"Cu–Cu": {"here": 2.27, "in_the_bulk": 2.53}}, "roomiest_hole's_distance_to_its_atoms_A": {"here": 1.97, "in_the_bulk": 1.79}}, "clean": {"repeat's_area_A2": 95.9, "excess_volume_A3_per_A2": 0.21, "disturbed_atoms_per_nm2": 38.6, "thickness_of_their_layer_A": 5.9, "change_in_pairs_within_3.05_A_per_nm2": {"Cu–Cu": -10.4}, "shortest_distances_A": {"Cu–Cu": {"here": 2.29, "in_the_bulk": 2.53}}, "roomiest_hole's_distance_to_its_atoms_A": {"here": 2.0, "in_the_bulk": 1.79}}}, "structure": {"repeat_in_the_plane_A": [[9.1162, 0.0, 0.0], [2.1037, 10.5187, 0.0]], "lower_crystal": {"fills_the_heights_below_A": -0.179, "vectors_A": [[0.7012, 3.5062, 0.0], [-8.415, 3.5062, 0.0], [-2.4544, 0.4909, 0.3576]], "atoms_A": [["Cu", 9.817, 3.506, 0.0]]}, "atoms_between_A": [["Cu", 1.407, 7.022, -0.002], ["Cu", 0.0, 0.0, 0.0], ["Cu", 0.697, 3.497, 0.002], ["Cu", 8.069, 7.504, 0.36], ["Cu", 7.365, 3.994, 0.365], ["Cu", 6.659, 0.493, 0.368], ["Cu", 4.201, 0.98, 0.708], ["Cu", 5.613, 7.992, 0.71], ["Cu", 4.909, 4.494, 0.717], ["Cu", 2.454, 4.986, 1.06], ["Cu", 3.157, 8.491, 1.065], ["Cu", 1.749, 1.463, 1.067], ["Cu", 9.127, 5.476, 1.43], ["Cu", 9.817, 8.98, 1.44], ["Cu", 8.409, 1.956, 1.444], ["Cu", 5.956, 2.459, 1.784], ["Cu", 7.361, 9.46, 1.786], ["Cu", 6.671, 5.965, 1.789], ["Cu", 4.21, 6.464, 2.134], ["Cu", 3.504, 2.949, 2.137], ["Cu", 4.902, 9.947, 2.142], ["Cu", 1.05, 3.433, 2.486], ["Cu", 1.759, 6.96, 2.502], ["Cu", 2.443, 10.442, 2.51], ["Cu", 7.723, 3.94, 2.858], ["Cu", 8.424, 7.435, 2.865], ["Cu", 6.998, 0.408, 2.883], ["Cu", 4.541, 0.899, 3.184], ["Cu", 5.96, 7.921, 3.216], ["Cu", 5.266, 4.442, 3.223], ["Cu", 2.804, 4.93, 3.538], ["Cu", 2.097, 1.386, 3.57], ["Cu", 3.5, 8.419, 3.583], ["Cu", 9.486, 5.425, 3.931], ["Cu", 8.746, 1.879, 3.949], ["Cu", 10.162, 8.903, 3.966], ["Cu", 6.307, 2.401, 4.253], ["Cu", 7.701, 9.358, 4.294], ["Cu", 7.03, 5.918, 4.304], ["Cu", 3.861, 2.889, 4.627], ["Cu", 4.559, 6.412, 4.637], ["Cu", 5.237, 9.85, 4.664], ["Cu", 1.389, 3.365, 4.936], ["Cu", 2.784, 10.363, 5.014], ["Cu", 2.111, 6.906, 5.034], ["Cu", 8.086, 3.904, 5.339], ["Cu", 8.784, 7.362, 5.394], ["Cu", 7.338, 0.305, 5.413], ["Cu", 4.886, 0.816, 5.595], ["Cu", 5.644, 4.41, 5.735], ["Cu", 6.284, 7.832, 5.752], ["Cu", 3.15, 4.871, 5.976], ["Cu", 2.478, 1.298, 6.061], ["Cu", 3.821, 8.343, 6.151], ["Cu", 9.098, 1.807, 6.446], ["Cu", 9.838, 5.382, 6.457], ["Cu", 10.5, 8.825, 6.54], ["Cu", 6.679, 2.344, 6.664], ["Cu", 8.032, 9.206, 6.828], ["Cu", 7.399, 5.898, 6.871], ["Cu", 4.292, 2.84, 7.108], ["Cu", 4.827, 6.32, 7.149], ["Cu", 5.566, 9.736, 7.231], ["Cu", 1.762, 3.275, 7.305], ["Cu", 3.132, 10.342, 7.485], ["Cu", 2.401, 6.863, 7.666], ["Cu", 8.353, 3.805, 7.783], ["Cu", 5.293, 0.709, 7.894], ["Cu", 7.737, 0.25, 7.964], ["Cu", 9.109, 7.325, 8.07], ["Cu", 6.029, 4.454, 8.321], ["Cu", 6.467, 7.692, 8.338], ["Cu", 3.313, 4.682, 8.355], ["Cu", 2.984, 1.296, 8.53], ["Cu", 4.092, 8.28, 8.829], ["Cu", 10.035, 5.174, 8.939], ["Cu", 0.625, 2.089, 9.003], ["Cu", 6.807, 2.191, 9.05], ["Cu", 10.687, 8.895, 9.312], ["Cu", 8.073, 9.178, 9.368], ["Cu", 4.632, 6.046, 9.622], ["Cu", 7.709, 6.016, 9.646], ["Cu", 4.597, 3.09, 9.719], ["Cu", 3.483, 10.387, 9.784], ["Cu", 5.028, 0.783, 10.149], ["C", 0.932, 3.666, 10.161], ["Cu", 2.314, 6.745, 10.245], ["Cu", 8.117, 3.683, 10.292], ["Cu", 8.385, 0.831, 10.455], ["Cu", 2.689, 4.259, 10.686], ["Cu", 5.528, 9.714, 10.767], ["Cu", 6.042, 7.386, 10.838], ["Cu", 2.853, 1.692, 10.925], ["Cu", 6.048, 4.684, 11.067], ["Cu", 9.198, 7.686, 11.076], ["Cu", 8.808, 10.165, 11.459], ["Cu", 6.449, 2.222, 11.463], ["Cu", 9.617, 5.239, 11.486], ["Cu", 3.691, 8.287, 11.578], ["Cu", 0.778, 2.666, 11.827], ["Cu", 4.04, 5.803, 12.011], ["Cu", 1.191, 0.229, 12.054], ["Cu", 4.328, 3.249, 12.277], ["Cu", 7.189, 8.757, 12.378], ["Cu", 7.537, 6.22, 12.388], ["Cu", 4.65, 0.766, 12.496], ["Cu", 10.656, 9.22, 12.677], ["Cu", 7.826, 3.762, 12.782], ["Cu", 1.906, 6.776, 12.793], ["Cu", 8.182, 1.224, 12.921], ["Cu", 2.243, 4.274, 13.18], ["Cu", 5.072, 9.754, 13.322], ["Cu", 5.434, 7.286, 13.34], ["Cu", 2.578, 1.792, 13.442], ["Cu", 5.737, 4.784, 13.62], ["Cu", 8.948, 7.765, 13.767], ["Cu", 8.551, 10.295, 13.88], ["Cu", 6.071, 2.3, 13.909], ["Cu", 9.275, 5.294, 14.041], ["Cu", 3.299, 8.301, 14.215], ["Cu", 9.595, 2.799, 14.339], ["Cu", 0.838, 0.304, 14.421], ["Cu", 3.652, 5.817, 14.499], ["Cu", 3.976, 3.326, 14.815], ["Cu", 6.824, 8.809, 14.818], ["Cu", 7.171, 6.309, 14.923], ["Cu", 4.331, 0.828, 14.952]], "upper_crystal": {"fills_the_heights_above_A": 15.096, "vectors_A": [[9.1162, 0.0, 0.0], [2.1037, 10.5187, 0.0], [0.3506, -2.5011, 0.1192]], "atoms_A": [["Cu", 4.35, 0.806, 14.798]]}}, "notes_on_the_results": {"doubts": ["Atoms in the middle between the two boundaries lie up to 0.2 Å from the crystal's sites, so the junction is strained where it meets the perfect crystals, and a longer cell may give other values.", "In r²SCAN, PBEsol and LAK: a crystal's potential in the slab strays from its bulk's by over 0.15 eV somewhere, so the slab may be too short."]}, "run_times": ["relaxations of the guest in the boundary's holes, on the learned potential PET-MAD (251 atoms): 736 s on 32 vCPUs (Intel Xeon).", "r²SCAN relaxation of the boundary with its guest, in our DFT code (251 atoms): 22 s on one H200.", "r²SCAN single points of the grains' perfect crystals, in our DFT code, 2 runs (1 atoms): 8 to 14 s each on one H200.", "r²SCAN relaxation of the clean boundary, in our DFT code (249 atoms): 11 s on one H200.", "relaxations of the guest in the perfect crystal's holes, on the learned potential PET-MAD (145 atoms): 98 s on 32 vCPUs (AMD EPYC).", "r²SCAN relaxation of the guest in the perfect crystal, in our DFT code, 2 runs (144 to 145 atoms): 13 to 19 s each on one H200.", "r²SCAN single point of the perfect supercell, in our DFT code (144 atoms): 45 s on 16 vCPUs (AMD EPYC).", "r²SCAN single point of the guest in the perfect crystal, in our DFT code (145 atoms): 86 s on one H200.", "r²SCAN single point of the perfect supercell, in our DFT code (144 atoms): 127 s on one H200.", "PBEsol relaxation of the bulk, in our DFT code (1 atoms): 6 s on 16 vCPUs (AMD EPYC).", "PBEsol single point of the guest in the perfect crystal, in our DFT code (145 atoms): 51 s on one H200.", "PBEsol single point of the perfect supercell, in our DFT code (144 atoms): 35 s on one H200.", "RPBE relaxation of the bulk, in our DFT code (1 atoms): 6 s on 16 vCPUs (AMD EPYC).", "RPBE single point of the guest in the perfect crystal, in our DFT code (145 atoms): 93 s on one H200.", "RPBE single point of the perfect supercell, in our DFT code (144 atoms): 41 s on one H200.", "r²SCAN single point of the bicrystal with its guests, in our DFT code (251 atoms): 96 s on one H200.", "PBEsol single point of the bicrystal with its guests, in our DFT code (251 atoms): 40 s on one H200.", "PBEsol single points of the grains' perfect crystals, in our DFT code (1 atoms): 14 s on one H200.", "RPBE single point of the bicrystal with its guests, in our DFT code (251 atoms): 46 s on one H200.", "RPBE single points of the grains' perfect crystals, in our DFT code (1 atoms): 12 s on one H200.", "r²SCAN single point of the bicrystal, in our DFT code (249 atoms): 128 s on one H200.", "PBEsol single point of the bicrystal, in our DFT code (249 atoms): 43 s on one H200.", "RPBE single point of the bicrystal, in our DFT code (249 atoms): 45 s on one H200.", "r²SCAN transmission in our DFT code, 2 runs (378 to 379 atoms): 236 to 246 s each on one H200.", "PBEsol transmission in our DFT code, 2 runs (378 to 379 atoms): 219 to 226 s each on one H200.", "LAK transmission in our DFT code, 2 runs (378 to 379 atoms): 264 to 266 s each on one H200.", "r²SCAN relaxation of the boundary with its guests taken out again, in our DFT code (249 atoms): 23 s on one H200."]}